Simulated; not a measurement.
{"subject": "Segregation of S in place of Co to the Σ9 (221)[1-10] symmetric tilt boundary of CoSi2 (fluorite)", "series": ["Guests in place of Co at the Σ9 (221)[1-10] symmetric tilt boundary of CoSi2 (fluorite), in which the guest changes", "S in place of Co at the grain boundaries of CoSi2 (fluorite), in which the boundary changes"], "method": "Plane-wave PAW r²SCAN, at a cutoff of 510 eV, with no spin–orbit coupling, zero-point energy or entropy. The periodic cell has 252 sites and one guest for every 1.27 nm² of the boundary, 11.3 Å from its images. Its size is fixed, and its second boundary, whose atoms are held, is 12.5 Å away. The learned potential PET-MAD proposed forms at the boundary from 35 starts. r²SCAN relaxed 7 of those forms, mostly the likeliest to be lowest. The perfect crystal, in a cell of 96 sites, was searched likewise. Throughout, the perfect crystal included, the guest replaces one Co atom. It may prefer another sort of site, which isn't compared here. A guest beside a vacancy wasn't tried, and a large one may lie lower there. Relaxations ran to 0.015 eV/Å, looser than the program's default, on 4 k-points with a Gaussian smearing of 0.25 eV. Each energy is a single point on 20 k-points, at a smearing of 0.15 eV, with a search for lower electronic states, extrapolated to no smearing. In those the program solves a few k-points and interpolates to the rest, which isn't its default, and the search's trials take a coarser mesh. The other cells' meshes are about as dense. The other methods are such single points on r²SCAN's lowest structures, scaled to their own volume of CoSi2: PBEsol (390 eV, lengths × 0.9993) and RPBE (390 eV, lengths × 1.0144). Neighbours are an element's atoms up to 1.25 times as far as its nearest. A segregation energy is a form's energy less that of the guest's lowest form in the perfect crystal, so a negative one means that the boundary binds it. The perfect crystal's lowest form was also relaxed in r²SCAN in a cell of 324 sites. That changes its lowest energy by -0.10 eV in r²SCAN, and the segregation energies count from there. PBEsol and RPBE take r²SCAN's change. Whether the guest would dissolve or precipitate isn't tested.", "known_errors": "In our tests on 6 cases in conducting compounds, twice the area moved the lowest segregation energy by 0.03 eV on average (3% of the mean size, and at most 0.05 eV), and the change in the work of separation by 0.02 eV on average (2% of the mean size, and at most 0.03 eV). Harder searches on other potentials found a form over 0.05 eV lower, in the bulk or at the boundary, in 1 of 20 random cases, and on the faces in 1 of 20. The wider cells were of NiAl, RuAl and TiN, the searches were in those, ZrN and TaN, and neither had a silicide or an antisite. ", "lab_check": "Too few measurements could be compared to pass or fail our segregation energies in conducting compounds. Against the only one, a loosely measured free energy in NiAl, r²SCAN bound the guest too strongly, by 438% of the measured size.", "clean_boundary": {"method": "r²SCAN", "crystal": "fluorite", "sigma": 9, "disorientation_deg": 38.94, "energy_J_m2": 0.974, "excess_volume_A": 0.09, "work_of_separation_J_m2": 2.75, "roomiest_hole_radius_A": 2.41, "roomiest_hole_radius_in_the_bulk_A": 2.3, "repeat_in_coincidence_cells": 1, "found_by": "A search of 718 trials on interatomic potentials, ranked by the learned PET-MAD, varied the grains' slide, the boundary's number of atoms and its repeat, at the crystal's composition. r²SCAN relaxed the lowest candidates, and this is the lowest of those that ended soundly, or the simplest that ties with it. Another form lies within 3% of its energy."}, "in_the_perfect_crystal": [{"form": "in place of Co", "r²SCAN": {"site_without_the_guest": {"neighbours": "8 Si at a mean 2.30 Å", "Voronoi_volume_A3": 10.6}, "guest_to_neighbours_A": {"Si": [2.51, 2.51, 2.51, 2.51, 2.51, 2.51, 2.51, 2.51]}, "guest_Voronoi_volume_A3": 13.7, "largest_move_of_the_host_A": 0.21, "guest_Bader_charge_e": -1.42}}], "at_the_boundary": [{"form": "in place of Co, 0.6 Å from the plane", "such_places_per_nm2": 4.72, "r²SCAN": {"site_without_the_guest": {"neighbours": "7 Si at a mean 2.25 Å and 1 Co at a mean 2.78 Å", "Voronoi_volume_A3": 10.7}, "guest_off_that_site_A": 0.59, "guest_to_neighbours_A": {"Si": [2.2, 2.39, 2.39, 2.48], "Co": [2.37]}, "guest_Voronoi_volume_A3": 14.3, "largest_move_of_the_host_A": 0.38, "guest_Bader_charge_e": -1.39, "segregation_energy_eV": 0.12}}, {"form": "in place of Co, 2.1 Å from the plane (the roomiest site)", "such_places_per_nm2": 4.72, "r²SCAN": {"site_without_the_guest": {"neighbours": "7 Si at a mean 2.33 Å and 1 Co at a mean 2.78 Å", "Voronoi_volume_A3": 12.0}, "guest_to_neighbours_A": {"Si": [2.36, 2.41, 2.42, 2.49, 2.52, 2.52, 2.53], "Co": [3.22, 3.64, 3.64, 3.64, 3.68, 3.68, 3.74, 3.75, 3.75, 3.75]}, "guest_Voronoi_volume_A3": 14.2, "largest_move_of_the_host_A": 0.26, "guest_Bader_charge_e": -1.43, "segregation_energy_eV": 0.28}}, {"form": "in place of Co, 1.4 Å from the plane", "such_places_per_nm2": 4.72, "r²SCAN": {"site_without_the_guest": {"neighbours": "8 Si at a mean 2.31 Å", "Voronoi_volume_A3": 10.7}, "guest_to_neighbours_A": {"Si": [2.36, 2.36, 2.36, 2.46, 2.52, 2.52, 2.53, 2.95]}, "guest_Voronoi_volume_A3": 13.5, "largest_move_of_the_host_A": 0.39, "guest_Bader_charge_e": -1.56, "segregation_energy_eV": 0.39}}, {"form": "in place of Co, 3.1 Å from the plane (the tightest site)", "such_places_per_nm2": 4.72, "r²SCAN": {"site_without_the_guest": {"neighbours": "8 Si at a mean 2.30 Å", "Voronoi_volume_A3": 10.5}, "guest_to_neighbours_A": {"Si": [2.35, 2.41, 2.43, 2.44, 2.45, 2.53, 2.53, 2.86]}, "guest_Voronoi_volume_A3": 13.4, "largest_move_of_the_host_A": 0.39, "guest_Bader_charge_e": -1.51, "segregation_energy_eV": 0.55}}], "lowest_form": {"segregation_energy_eV": {"r²SCAN": 0.12, "PBEsol": 0.07, "RPBE": 0.07}, "agreement": "The methods agree on the sign. In r²SCAN, PBEsol and RPBE the guest prefers the bulk. They span 0.05 eV, or 42% of the largest."}, "cohesion": {"method": "The cell is parted at the weakest cut that was found for the clean boundary (others may be as weak) by 13 Å of vacuum, with a dipole correction, and relaxed. The change in the work of separation is the guest's energy on the faces less that in its lowest form at the boundary (Rice and Wang's measure), so a positive one strengthens it and a negative one embrittles it. This is ideal brittle parting, with no plasticity, and it matters only as far as the guest gathers there. r²SCAN relaxed 3 of the potential's forms on the faces.", "lab_check": "Too few measurements could be compared to pass or fail our changes to cohesion in conducting compounds. r²SCAN had the right sign for 0 of 2 guests that mechanical tests find to strengthen NiAl's boundaries, or for 2 of 2 with the guest left where the cut finds it. No other compound was checked.", "with_the_guest_in_its_lowest_form_on_or_just_under_either_face": {"form": "0.6 Å beyond the outermost plane of a face that ends in Co and Si, with one Co site left empty 1.9 Å away", "r²SCAN": {"site_without_the_guest": {"neighbours": "6 Si at a mean 2.29 Å"}, "guest_off_that_site_A": 1.91, "guest_to_neighbours_A": {"Si": [2.21, 2.21]}, "largest_move_of_the_host_A": 0.26, "guest_Bader_charge_e": -1.27, "change_in_work_function_eV": 0.07, "segregation_energy_eV": -2.46}, "change_in_work_of_separation_eV_per_guest": {"r²SCAN": -2.58, "PBEsol": -2.23, "RPBE": -2.38}, "at_this_coverage": {"r²SCAN": {"J_m2": -0.33, "percent_of_the_clean_work": -11.8}}, "agreement": "The methods agree on the sign. In r²SCAN, PBEsol and RPBE it lowers the work of separation of the boundary. They span 0.35 eV, or 14% of the largest."}, "with_the_guest_left_where_that_cut_finds_it": {"form": "in place of Co, in the outermost plane of a face that ends in Co and Si", "r²SCAN": {"site_without_the_guest": {"neighbours": "6 Si at a mean 2.29 Å"}, "guest_off_that_site_A": 0.65, "guest_to_neighbours_A": {"Si": [2.31, 2.31, 2.58]}, "largest_move_of_the_host_A": 0.44, "guest_Bader_charge_e": -1.2, "change_in_work_function_eV": -0.05, "segregation_energy_eV": -2.34}, "change_in_work_of_separation_eV_per_guest": {"r²SCAN": -2.46, "PBEsol": -2.2, "RPBE": -2.2}, "at_this_coverage": {"r²SCAN": {"J_m2": -0.31, "percent_of_the_clean_work": -11.3}}, "agreement": "The methods agree on the sign. In r²SCAN, PBEsol and RPBE it lowers the work of this parting, which isn't the easiest. They span 0.26 eV, or 11% of the largest."}}, "structure": {"about": "The lowest form at the boundary, relaxed in r²SCAN, in Å, from the guest outwards. The boundary is normal to z.", "cell": [[11.276, 0.0, 0.0], [0.0, 11.276, 0.0], [0.0, 0.0, 24.979]], "atoms": "S 0.00 0.00 0.00; Si 0.00 1.76 1.31; Co 0.00 -0.30 2.35; Si 2.18 -0.98 0.02; Si -2.18 -0.98 0.02; Si 0.00 -1.66 -1.84; Si 2.06 1.87 -0.64; Si -2.07 1.87 -0.64; Si 0.00 1.00 -2.72; Si 1.87 -1.58 2.23; Si -1.87 -1.58 2.23; Co 1.87 -2.72 -1.25; Co -1.88 -2.72 -1.25; Si 1.90 0.97 2.87; Si -1.91 0.97 2.87; Co 1.86 2.83 1.46; Co -1.87 2.83 1.46; Co 3.76 0.40 -0.49; Co -3.76 0.40 -0.49; Co 0.00 -0.89 -3.90; Si 0.00 -3.92 -0.94; Co 1.84 2.19 -2.89; Co -1.85 2.19 -2.89; Si 3.79 1.72 1.24; Si -3.80 1.72 1.24; Si -0.01 -2.22 3.76; Co 3.76 -0.33 2.19; Co -3.77 -0.33 2.19; Si 3.79 -1.51 -1.79; Si -3.80 -1.51 -1.79; Si 1.88 -3.97 0.95; Si -1.88 -3.97 0.95; Si 1.90 -2.15 -3.52; Si -1.91 -2.15 -3.52; Si 0.00 4.14 2.02; Si -0.01 0.31 4.61; Si 3.78 0.97 -2.66; Si -3.78 0.97 -2.65; Si 1.89 0.36 -4.39; Si -1.90 0.36 -4.38; Si -0.01 3.50 -3.45; Si 1.88 4.16 -1.91; Si -1.89 4.16 -1.91; Co 1.88 -3.47 3.26; Co -1.88 -3.47 3.26; Si 1.87 4.78 0.36; Si -1.88 4.78 0.36; Co 0.00 -5.29 0.73; Si 1.88 3.46 3.75; Si -1.88 3.46 3.75; Si 3.76 -3.90 -0.96; Si -3.76 -3.90 -0.96; Si 0.00 -4.71 2.90; Co 3.75 -0.91 -3.96; Co -3.76 -0.91 -3.96; Co 1.88 1.55 5.02; Co -1.90 1.55 5.02; Si 1.88 -4.62 -2.61; Si -1.89 -4.62 -2.61; Si 5.64 -0.80 -0.12; Si 3.77 -2.20 3.71; Si -3.78 -2.20 3.71; Co -0.01 5.37 -2.04; Si 3.74 4.11 2.01; Si 3.76 0.29 4.55; Si -3.75 4.11 2.01; Si -3.77 0.29 4.55; Si 5.64 1.74 -0.68; Si -0.01 -2.78 -5.27; Co -0.01 -1.58 5.92; Si -0.01 -0.29 -6.13; Si 3.75 3.47 -3.45; Si -3.76 3.47 -3.45; Si -0.01 2.81 5.53; Si 1.87 2.82 -5.21; Si -1.88 2.82 -5.21; Si 5.63 -1.61 2.09; Co -0.01 4.69 4.21; Co 5.63 -2.74 -1.24; Si 5.63 0.96 2.86; Si 1.87 -2.84 5.50; Si -1.89 -2.84 5.50; Co 5.63 2.89 1.55; Co 3.75 -5.30 0.71; Co -3.75 -5.30 0.71; Co 1.87 -4.05 -4.78; Co -1.89 -4.05 -4.78; Si 1.87 -0.32 6.36; Si -1.89 -0.32 6.36; Si 3.75 -4.71 2.87; Si -3.76 -4.71 2.87; Co 5.63 2.22 -3.00; Si -0.01 -5.29 -4.32; Co 3.76 5.37 -2.04; Co -3.77 5.37 -2.04; Co 1.87 0.97 -6.59; Co -1.89 0.97 -6.59; Co -0.01 4.08 -5.63; Si 5.64 -3.98 0.92; Si 5.63 -2.15 -3.52; Si 3.75 -2.80 -5.29; Si -3.77 -2.80 -5.29; Si 5.63 0.35 -4.40; Co 3.75 -1.58 5.89; Co -3.77 -1.58 5.89; Si 3.75 -0.28 -6.16; Si 5.63 4.11 -1.89; Si -3.77 -0.28 -6.16; Si 3.76 2.81 5.53; Si -3.77 2.81 5.53; Si 1.87 -5.32 4.65; Si -1.88 -5.32 4.65; Co 3.75 4.69 4.21; Co -3.76 4.69 4.21; Co 5.63 -3.47 3.23; Si -0.01 2.24 -7.02; Si 5.64 4.78 0.37; Si 5.63 3.47 3.77; Co 5.63 1.54 5.02; Si 5.63 -4.62 -2.62; Co -0.01 -2.14 -7.47; Si 1.87 2.21 7.24; Si -1.89 2.21 7.24; Si 3.76 -5.30 -4.32; Si -3.77 -5.30 -4.32; Co 3.74 4.08 -5.64; Co -3.76 4.08 -5.64; Si 1.87 -3.41 -6.99; Si -1.89 -3.41 -6.99; Si -0.01 -3.43 7.28; Si -0.01 -0.94 8.13; Si 5.63 2.83 -5.25; Si 1.87 -0.90 -7.95; Si -1.89 -0.90 -7.95; Si 3.75 2.24 -7.01; Si -3.77 2.24 -7.01; Si 1.87 5.34 -6.10; Si -1.88 5.34 -6.10; Si -0.01 5.33 6.40; Si 5.63 -2.85 5.48; Co 5.63 -4.05 -4.79; Co -0.01 3.46 7.74; Si 5.63 -0.32 6.36; Co 1.87 -4.69 6.87; Co -1.89 -4.69 6.87; Co 3.75 -2.15 -7.49; Co -3.77 -2.15 -7.49; Co 5.63 0.97 -6.61; Co 1.87 0.33 8.55; Co -1.90 0.33 8.55; Si 3.75 -3.42 7.27; Si -3.77 -3.42 7.27; Si 3.75 -0.94 8.11; Si -3.77 -0.94 8.11; Si 5.63 -5.32 4.63; Si 1.86 1.58 -8.78; Si -1.89 1.58 -8.78; Si 3.75 5.33 6.40; Si -3.77 5.33 6.40; Si -0.01 1.55 9.01; Si -0.01 4.71 -7.86; Co 3.75 3.47 7.74; Co -3.77 3.47 7.74; Si 5.63 2.20 7.23; Si 5.63 -3.41 -7.00; Si -0.01 -4.06 -8.74; Si 1.87 4.71 8.21; Si -1.89 4.71 8.21; Co -0.01 2.84 -9.26; Si -0.01 -1.59 -9.65; Si 5.63 -0.90 -7.96; Si 5.63 5.33 -6.10; Si 3.75 1.56 9.01; Si -3.77 1.56 9.01; Si 3.74 4.71 -7.86; Si -3.77 4.71 -7.86; Co -0.01 -2.80 9.52; Co 1.86 -5.30 -8.29; Co -1.89 -5.30 -8.29; Co 5.63 -4.69 6.86; Si 1.87 -4.07 9.05; Si -1.89 -4.07 9.05; Si 1.87 -1.56 9.87; Si -1.90 -1.56 9.88; Co 5.62 0.32 8.55; Si 3.74 -4.07 -8.75; Si -3.77 -4.07 -8.75; Co 3.74 2.84 -9.26; Co -3.77 2.84 -9.26; Si -0.02 0.97 -10.37; Co 1.86 -0.29 -10.26; Co -1.89 -0.29 -10.26; Si 3.74 -1.58 -9.66; Si -3.77 -1.58 -9.66; Si 5.62 1.58 -8.80; Co 3.74 -2.80 9.51; Co -3.77 -2.80 9.51; Si 1.86 4.09 -9.61; Si -1.89 4.09 -9.61; Si -0.01 4.05 9.90; Si 1.86 0.93 10.74; Si -1.90 0.93 10.74; Si 5.63 4.72 8.21; Si 3.74 0.97 -10.37; Si -3.77 0.97 -10.37; Si 3.75 4.05 9.90; Co 5.62 -5.31 -8.29; Si -3.77 4.05 9.90; Si 5.62 -4.07 9.04; Si 5.62 -1.56 9.88; Co -0.02 2.16 11.27; Co -0.02 -3.48 -11.01; Si -0.02 -4.67 10.63; Si 1.86 -4.71 -10.48; Si -1.90 -4.71 -10.48; Si 1.86 -2.33 -11.29; Si -1.90 -2.33 -11.29; Co 5.62 -0.29 -10.27; Si 5.62 4.09 -9.61; Co 1.87 5.34 10.51; Co -1.89 5.34 10.51; Si -0.02 -2.28 11.80; Si -0.02 3.36 -11.54; Co 3.74 2.16 11.27; Co -3.77 2.16 11.27; Co 3.74 -3.48 -11.01; Co -3.77 -3.48 -11.01; Si 1.86 3.31 11.54; Si -1.90 3.31 11.54; Si 5.62 0.93 10.74; Si 3.74 -4.67 10.63; Co 1.86 -0.95 12.02; Si -3.77 -4.67 10.63; Co -1.90 -0.95 12.02; Si -0.02 0.23 12.38; Si 3.74 -2.28 11.80; Si 3.74 3.36 -11.54; Si -3.77 -2.28 11.80; Si -3.77 3.36 -11.54; Si 5.62 -4.71 -10.48; Co 1.86 4.69 -11.76; Co -1.90 4.69 -11.76; Si 5.62 -2.33 -11.29; Si 3.74 0.23 12.38; Si -3.77 0.23 12.38; Co 5.62 5.34 10.51; Si 5.62 3.31 11.54; Si -0.02 -5.41 -12.12; Co 5.62 -0.95 12.02; Si 3.74 -5.41 -12.12; Si -3.77 -5.41 -12.12; Co 5.62 4.69 -11.76"}, "run_times": ["relaxations with the learned potential PET-MAD, which propose the guest's sites, 3 runs (96 to 252 atoms): 84 to 631 s each on 16 vCPUs (AMD EPYC).", "r²SCAN relaxation, 3 runs (96 atoms): 70 to 109 s each on 8 vCPUs (AMD EPYC, Intel Xeon).", "r²SCAN single point, with a search for lower electronic states, in the DFT code, 4 runs (96 atoms): 340 to 477 s each on 8 vCPUs (AMD EPYC).", "PBEsol stresses of the perfect crystal, for its lattice, in the DFT code (3 atoms): 6 s on 16 vCPUs (AMD EPYC).", "PBEsol single point, with a search for lower electronic states, in the DFT code, 2 runs (96 atoms): 176 to 187 s each on 8 vCPUs (AMD EPYC).", "RPBE stresses of the perfect crystal, for its lattice, in the DFT code (3 atoms): 6 s on 16 vCPUs (AMD EPYC).", "RPBE single point, with a search for lower electronic states, in the DFT code, 2 runs (96 atoms): 163 to 268 s each on 8 vCPUs (AMD EPYC).", "r²SCAN relaxation, 10 runs (252 atoms): 13 to 17 s each on one H200.", "r²SCAN single point, with a search for lower electronic states, in the DFT code, 6 runs (252 atoms): 59 to 96 s each on one H200.", "PBEsol single point, with a search for lower electronic states, in the DFT code, 3 runs (252 atoms): 31 to 41 s each on one H200.", "RPBE single point, with a search for lower electronic states, in the DFT code, 3 runs (252 atoms): 33 to 48 s each on one H200.", "r²SCAN relaxation, 4 runs (252 atoms): 471 to 1,530 s each on 16 vCPUs (AMD EPYC, Intel Xeon).", "r²SCAN single point, with a search for lower electronic states, in the DFT code, in which at least one calculation stopped for want of memory, 2 runs: 180 to 204 s each on 32 vCPUs (AMD EPYC, Intel Xeon).", "r²SCAN single point, with a search for lower electronic states, in the DFT code, 2 runs (252 atoms): 1,071 to 1,218 s each on 60 vCPUs (AMD EPYC).", "PBEsol single point, with a search for lower electronic states, in the DFT code, 2 runs (252 atoms): 493 to 1,284 s each on 32 vCPUs (Intel Xeon).", "RPBE single point, with a search for lower electronic states, in the DFT code, 2 runs (252 atoms): 654 to 1,395 s each on 32 vCPUs (Intel Xeon).", "r²SCAN relaxation (324 atoms): 15 s on one H100.", "r²SCAN single point, with a search for lower electronic states, in the DFT code, 2 runs (324 atoms): 81 to 87 s each on one H100."]}